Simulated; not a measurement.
{"formula": "GaN", "space_group": "F-43m", "property": "point defect", "of": {"defect": "N on Ga's site"}, "method": {"name": "DD-RSH-CAM supercell at one k-point, with the atoms held where r²SCAN left them after a search in PBEsol, and corrected for its size", "program": "VASP 6.6.1, with our DFT code for the band gap and the permittivities, and pydefect 0.10.1 for the correction", "known_error": "This sort of defect wasn't checked systematically, but donors' levels deeper than 0.1 eV were 0.4 eV from measured ones on average, and anion vacancies' 0.2 eV."}, "notes": ["VASP then ran DD-RSH-CAM on four of the defect's structures and on the perfect cell, with the atoms held. Those are the states that were stable in r²SCAN or might become so, and the hybrid hasn't tested any other charge. The valence-band top is the perfect cell's highest level, moved by r²SCAN's step from its k-point to the true top, and the gap of 3.4 eV is DD-RSH-CAM's by our DFT code. DD-RSH-CAM's share of exact exchange falls from 100% at short range to 18% at long range, which is the inverse of the crystal's electronic permittivity, and is half way between at 0.3 Å.", "Only the nearest neighbours are listed, so longer bonds may be left out.", "The remaining notes are on the crystal's structure and ground state.", "The gap in r²SCAN is typically 20 to 30% too narrow, by our tests."], "caution": "Some of these results are doubtful; see the notes after them.", "values": {"host_band_gap_eV": 3.42, "stable_charges": null, "transition_levels": [{"charges": "+2/+1", "above_valence_band_eV": null, "below_conduction_band_eV": null}, {"charges": "+1/0", "above_valence_band_eV": null, "below_conduction_band_eV": null}, {"charges": "0/-1", "above_valence_band_eV": 2.51, "below_conduction_band_eV": 0.91}]}, "structure": {"cell": {"a": 4.498}, "sites": [["Ga", "4a", 0, 0, 0], ["N", "4c", 0.25, 0.25, 0.25]], "relaxed_in": "r²SCAN", "starting_structure": "a calculated one from the Open Quantum Materials Database"}, "ground_state": {"method": "r²SCAN", "program": "our DFT code", "energy_above_hull_meV_per_atom": 7, "magnetic_order": "none"}, "repeats": [{"of": "the study of a defect in DD-RSH-CAM", "report": ["Where the record gives no value, any figure that this repeat has for it isn't a value either.", "Our DFT code repeated one DD-RSH-CAM run for each charge that counts, on the structure that was picked from VASP's runs, with its own PAW files. Counting from the valence-band top, it has (+2/+1) at 0.83 eV (0.88 eV); (+1/0) at 2.27 eV (2.34 eV); (0/−1) at 2.49 eV (2.51 eV). VASP's values are in brackets. The gap, the step from the supercell's k-point to the true valence-band top and the permittivity weren't repeated. Our DFT code's orbitals weren't examined, so VASP's runs decide which states count.", "The repeat doesn't remove any doubt that the notes give."], "run_times": {"this_calculation": ["Our DFT code, DD-RSH-CAM single point, 5 runs (54 atoms, 1 k-point): from 95 s to 3.8 min (spin-polarised, charged cell) on 16 vCPUs (AMD EPYC), summing to 13 min.", "pydefect, finite-size charge corrections, 3 runs: 2 to 3 s each on 4 vCPUs (Intel Xeon), summing to 7 s.", "Our DFT code, r²SCAN single point with band energies (2 atoms, 9×9×9 k-mesh, bands at 26 k-points): 4 s on 4 vCPUs (AMD EPYC).", "Together these used 3.4 vCPU-hours."]}}], "notes_on_the_results": {"notes": ["Charges from +2 to −2 were calculated, in a supercell of 54 atoms whose images lie 9.5 Å apart. There, at one mean-value k-point, away from Γ, VASP relaxed 15 defect structures with PBEsol, and then, with r²SCAN, the best at each charge that the defect held. A relaxation stops, often at its first step in the second functional, once it is predicted to gain under 4 meV more in the first or 8 meV in the second, and that gain is counted. One that runs out of steps may have up to 50 meV left. The size correction (after Kumagai and Oba) uses a static permittivity of 9.9.", "The study in r²SCAN has these doubts. A separate search, for the crystal's doping limits, found this defect lower, with a formation energy at the valence-band top of 6.77 eV at a charge of +2. So which charges are stable isn't settled, nor is any level or energy that this undercuts. The hybrid ran only on its structures, so a level beside a charge of +2 and +1 isn't settled here either.", "As the Fermi level rises through the gap, the defect's charge seems to go from +2 to +1, then 0, then −1. (+2/+1) isn't settled, and came out 0.88 eV above the valence-band top and 2.54 eV below the conduction-band bottom. (+1/0) isn't settled, and came out 2.34 eV above the valence-band top and 1.08 eV below the conduction-band bottom. (0/−1) lies 2.51 eV above the valence-band top and 0.91 eV below the conduction-band bottom.", "Counting from the valence-band top, the study from r²SCAN's energies, in HSE06's gap of 3.0 eV, has (+2/+1) at 0.35 eV; (+1/0) at 1.49 eV; (0/−1) at 2.43 eV. That puts (+2/+1) 2.66 eV, (+1/0) 1.51 eV and (0/−1) 0.57 eV below HSE06's conduction-band bottom. Not all of that study's levels are settled.", "At a charge of +2, it has 4 N at 1.56 to 1.62 Å, where Ga had 4 N at 1.95 Å. At a charge of +1, with one unpaired electron and 75% of the atoms' spin on two N, it has 3 N at 1.49 Å, where Ga had 4 N at 1.95 Å, and lies 0.3 Å off the site. At a charge of 0, it has 2 N at 1.47 Å, where Ga had 4 N at 1.95 Å, and lies 0.3 Å off the site. At a charge of −1, with one unpaired electron and 70% of the atoms' spin on one N, it has 2 N at 1.47 Å, where Ga had 4 N at 1.95 Å, and lies 1.0 Å off the site.", "At a charge of 0, DD-RSH-CAM leaves a force of 1.3 eV/Å, net of any in the perfect cell, on an atom, so that state might gain up to some tenths of an eV by relaxing.", "The remaining notes are on the crystal's structure and ground state.", "The crystal lies 7 meV per atom above another structure of this formula, one from the Materials Project in space group P6_3mc."]}, "run_times": {"this_property": ["Our DFT code, r²SCAN DFPT permittivity and Born charges with their ground state (2 atoms, 9×9×9 k-mesh, 9×9×9 k-mesh for the density and further k-points of its own for the field's response): 8 s on 4 vCPUs (Intel Xeon Platinum 8488C).", "Our DFT code, RPA@r²SCAN dielectric matrix at one q-point with its ground state (2 atoms, 16 k-points, 204 empty bands, 150 eV screening cutoff): 1 s on 4 vCPUs (AMD EPYC).", "Our DFT code, DD-RSH-CAM single point (2 atoms, 7×7×7 k-mesh): 3 s on 16 vCPUs (AMD EPYC).", "Our DFT code, r²SCAN single point (2 atoms, 7×7×7 k-mesh): 3 s on 4 vCPUs (Intel Xeon 6975P-C).", "Our DFT code, HSE06 single point (2 atoms, 7×7×7 k-mesh): 2 s on 16 vCPUs (AMD EPYC).", "Our DFT code, r²SCAN single point with band energies (2 atoms, 9×9×9 k-mesh, bands at 4 k-points): 5 s on 4 vCPUs (AMD EPYC).", "Our DFT code, r²SCAN DFPT Γ-point phonons, permittivity and Born charges with their ground state (2 atoms, 9×9×9 k-mesh, 9×9×9 k-mesh for the density and further k-points of its own for the field's response): 14 s on 4 vCPUs (Intel Xeon Platinum 8124M).", "pydefect, finite-size charge corrections, 18 runs: 1 to 3 s each on 4 vCPUs, summing to 38 s.", "Its runs, timed or not, include those on the perfect crystal, and the semilocal search for the defect's structures."]}}